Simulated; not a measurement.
{"series": "A molecule breaks one of a surface atom's bonds (the etchant: H₂O; the proton's relay: none; the surface: 4H-SiC(0001), with one H on each top Si atom; the site: 1; the bond: to *C (a back bond); the atom's bonds to the solid: 3)", "what_changes": "the atom's end groups", "about": "These values are gathered from the members' own records, and the series may have further members that aren't given here. A pair of members is compared in the methods that have both. The methods disagree on it if two put it in opposite orders, each by more than any stated margin, and it's otherwise too close to tell if one is within that margin. Signs are counted likewise. A percentage is null where the mean size is within the margin. Agreement between methods doesn't show that they're right.", "quantities": [{"quantity": "the barrier from the lowest earlier minimum on the surface to the saddle, in eV", "methods_and_checks": ["Plane-wave PAW DFT on slabs in VASP 6.6.1, with no zero-point terms. A learned potential proposed the structures, r²SCAN+rVV10 converged them, and any other method is a single point on those. Where 17 saddles from the same search were set against experiments, mostly for small molecules on silicon and metals, r²SCAN+rVV10's energy from the gas was off by 0.38 eV on average (70% of their mean size), and too low in 16. Against seven measured activation energies of eliminations from silanes, halodisilanes and germanes in the gas, r²SCAN+rVV10 with zero-point terms was off by 0.18 eV on average (8%), and missed our mark on the changes between like reactions (0.28 eV off, or about 100% of their mean size). On those molecules ωB97M-V (7%) and CCSD(T) (5%) met our marks. The highest step of one atom's removal didn't predict the measured activation energies of eight whole etches of Si and SiO₂, and missed our mark. Three of those, all by halogens or their atoms, had a stage for which no path to a stable product was found, and the other five were off by 0.8 eV on average (about 80%). These checks, and any counts of repeated searches, are from calculations in our DFT code, another code. The quickest 26 of 28 steps that were searched afresh in both codes had the same sort of outcome, though in one a search found only a part of the path. Their r²SCAN+rVV10 barriers and other energies differed by a mean 0.018 eV (under 2%), and by at most 0.05 eV but for two reaction energies (0.13 and 0.28 eV), whose searches probably found different products. The other 2 weren't compared. RPBE has no dispersion term, so can put a state that dispersion binds, as it does a large adsorbed molecule, far too high. The methods' agreement is therefore also counted without it. A value “on a cluster” is a hybrid's on the slab, corrected to the named method on a cluster that is cut from it, and so isn't independent of that hybrid's."], "members": [{"member": "(OH)", "note": "Its own record lists a doubt.", "r²SCAN+rVV10": 3.08, "HSE06-D3(BJ)": 3.11, "rev-vdW-DF2": 3.05, "RPBE": 3.5, "ωB97M-V on a cluster": 3.15}, {"member": "H", "note": "Its own record lists a doubt.", "r²SCAN+rVV10": 2.32, "HSE06-D3(BJ)": 2.34, "rev-vdW-DF2": 2.35, "RPBE": 2.77, "ωB97M-V on a cluster": 2.45}], "agreement": {"margin": 0.03, "all methods but RPBE and ωB97M-V on a cluster": {"on_each_member's_sign": {"agree": 2, "disagree": 0}, "on_each_pair's_order": {"agree": 1, "disagree": 0}}, "all methods": {"on_each_member's_sign": {"agree": 2, "disagree": 0}, "on_each_pair's_order": {"agree": 1, "disagree": 0}}, "HSE06-D3(BJ) against r²SCAN+rVV10": {"on_each_member's_sign": {"agree": 2, "disagree": 0}, "on_each_pair's_order": {"agree": 1, "disagree": 0}, "mean_difference": 0.025, "mean_absolute_difference_as_percent_of_the_mean_size": 0.9, "mean_absolute_difference_in_changes_between_members_as_percent_of_their_mean_size": 1.3}, "rev-vdW-DF2 against r²SCAN+rVV10": {"on_each_member's_sign": {"agree": 2, "disagree": 0}, "on_each_pair's_order": {"agree": 1, "disagree": 0}, "mean_difference": 0.0, "mean_absolute_difference_as_percent_of_the_mean_size": 1.1, "mean_absolute_difference_in_changes_between_members_as_percent_of_their_mean_size": 7.9}, "RPBE against r²SCAN+rVV10": {"on_each_member's_sign": {"agree": 2, "disagree": 0}, "on_each_pair's_order": {"agree": 1, "disagree": 0}, "mean_difference": 0.435, "mean_absolute_difference_as_percent_of_the_mean_size": 16.1, "mean_absolute_difference_in_changes_between_members_as_percent_of_their_mean_size": 3.9}, "ωB97M-V on a cluster against r²SCAN+rVV10": {"on_each_member's_sign": {"agree": 2, "disagree": 0}, "on_each_pair's_order": {"agree": 1, "disagree": 0}, "mean_difference": 0.1, "mean_absolute_difference_as_percent_of_the_mean_size": 3.7, "mean_absolute_difference_in_changes_between_members_as_percent_of_their_mean_size": 7.9}}}, {"quantity": "the largest rise on the whole way from the reactants to the products, any desorption included, in eV", "methods_and_checks": ["Plane-wave PAW DFT on slabs in VASP 6.6.1, with no zero-point terms. A learned potential proposed the structures, r²SCAN+rVV10 converged them, and any other method is a single point on those. Where 17 saddles from the same search were set against experiments, mostly for small molecules on silicon and metals, r²SCAN+rVV10's energy from the gas was off by 0.38 eV on average (70% of their mean size), and too low in 16. Against seven measured activation energies of eliminations from silanes, halodisilanes and germanes in the gas, r²SCAN+rVV10 with zero-point terms was off by 0.18 eV on average (8%), and missed our mark on the changes between like reactions (0.28 eV off, or about 100% of their mean size). On those molecules ωB97M-V (7%) and CCSD(T) (5%) met our marks. The highest step of one atom's removal didn't predict the measured activation energies of eight whole etches of Si and SiO₂, and missed our mark. Three of those, all by halogens or their atoms, had a stage for which no path to a stable product was found, and the other five were off by 0.8 eV on average (about 80%). These checks, and any counts of repeated searches, are from calculations in our DFT code, another code. The quickest 26 of 28 steps that were searched afresh in both codes had the same sort of outcome, though in one a search found only a part of the path. Their r²SCAN+rVV10 barriers and other energies differed by a mean 0.018 eV (under 2%), and by at most 0.05 eV but for two reaction energies (0.13 and 0.28 eV), whose searches probably found different products. The other 2 weren't compared. RPBE has no dispersion term, so can put a state that dispersion binds, as it does a large adsorbed molecule, far too high. The methods' agreement is therefore also counted without it. A value “on a cluster” is a hybrid's on the slab, corrected to the named method on a cluster that is cut from it, and so isn't independent of that hybrid's."], "members": [{"member": "(OH)", "note": "Its own record lists a doubt.", "r²SCAN+rVV10": 3.08, "HSE06-D3(BJ)": 3.11, "rev-vdW-DF2": 3.05, "RPBE": 3.5, "ωB97M-V on a cluster": 3.15}, {"member": "H", "note": "Its own record lists a doubt.", "r²SCAN+rVV10": 2.32, "HSE06-D3(BJ)": 2.34, "rev-vdW-DF2": 2.35, "RPBE": 2.81, "ωB97M-V on a cluster": 2.45}], "agreement": {"margin": 0.03, "all methods but RPBE and ωB97M-V on a cluster": {"on_each_member's_sign": {"agree": 2, "disagree": 0}, "on_each_pair's_order": {"agree": 1, "disagree": 0}}, "all methods": {"on_each_member's_sign": {"agree": 2, "disagree": 0}, "on_each_pair's_order": {"agree": 1, "disagree": 0}}, "HSE06-D3(BJ) against r²SCAN+rVV10": {"on_each_member's_sign": {"agree": 2, "disagree": 0}, "on_each_pair's_order": {"agree": 1, "disagree": 0}, "mean_difference": 0.025, "mean_absolute_difference_as_percent_of_the_mean_size": 0.9, "mean_absolute_difference_in_changes_between_members_as_percent_of_their_mean_size": 1.3}, "rev-vdW-DF2 against r²SCAN+rVV10": {"on_each_member's_sign": {"agree": 2, "disagree": 0}, "on_each_pair's_order": {"agree": 1, "disagree": 0}, "mean_difference": 0.0, "mean_absolute_difference_as_percent_of_the_mean_size": 1.1, "mean_absolute_difference_in_changes_between_members_as_percent_of_their_mean_size": 7.9}, "RPBE against r²SCAN+rVV10": {"on_each_member's_sign": {"agree": 2, "disagree": 0}, "on_each_pair's_order": {"agree": 1, "disagree": 0}, "mean_difference": 0.455, "mean_absolute_difference_as_percent_of_the_mean_size": 16.9, "mean_absolute_difference_in_changes_between_members_as_percent_of_their_mean_size": 9.2}, "ωB97M-V on a cluster against r²SCAN+rVV10": {"on_each_member's_sign": {"agree": 2, "disagree": 0}, "on_each_pair's_order": {"agree": 1, "disagree": 0}, "mean_difference": 0.1, "mean_absolute_difference_as_percent_of_the_mean_size": 3.7, "mean_absolute_difference_in_changes_between_members_as_percent_of_their_mean_size": 7.9}}}, {"quantity": "the saddle's energy from the gas, in eV", "methods_and_checks": ["Plane-wave PAW DFT on slabs in VASP 6.6.1, with no zero-point terms. A learned potential proposed the structures, r²SCAN+rVV10 converged them, and any other method is a single point on those. Where 17 saddles from the same search were set against experiments, mostly for small molecules on silicon and metals, r²SCAN+rVV10's energy from the gas was off by 0.38 eV on average (70% of their mean size), and too low in 16. Against seven measured activation energies of eliminations from silanes, halodisilanes and germanes in the gas, r²SCAN+rVV10 with zero-point terms was off by 0.18 eV on average (8%), and missed our mark on the changes between like reactions (0.28 eV off, or about 100% of their mean size). On those molecules ωB97M-V (7%) and CCSD(T) (5%) met our marks. The highest step of one atom's removal didn't predict the measured activation energies of eight whole etches of Si and SiO₂, and missed our mark. Three of those, all by halogens or their atoms, had a stage for which no path to a stable product was found, and the other five were off by 0.8 eV on average (about 80%). These checks, and any counts of repeated searches, are from calculations in our DFT code, another code. The quickest 26 of 28 steps that were searched afresh in both codes had the same sort of outcome, though in one a search found only a part of the path. Their r²SCAN+rVV10 barriers and other energies differed by a mean 0.018 eV (under 2%), and by at most 0.05 eV but for two reaction energies (0.13 and 0.28 eV), whose searches probably found different products. The other 2 weren't compared. RPBE has no dispersion term, so can put a state that dispersion binds, as it does a large adsorbed molecule, far too high. The methods' agreement is therefore also counted without it. A value “on a cluster” is a hybrid's on the slab, corrected to the named method on a cluster that is cut from it, and so isn't independent of that hybrid's."], "members": [{"member": "(OH)", "note": "Its own record lists a doubt.", "r²SCAN+rVV10": 2.69, "HSE06-D3(BJ)": 2.75, "rev-vdW-DF2": 2.69, "RPBE": 3.36, "ωB97M-V on a cluster": 2.8}, {"member": "H", "note": "Its own record lists a doubt.", "r²SCAN+rVV10": 2.22, "HSE06-D3(BJ)": 2.23, "rev-vdW-DF2": 2.26, "RPBE": 2.81, "ωB97M-V on a cluster": 2.35}], "agreement": {"margin": 0.03, "all methods but RPBE and ωB97M-V on a cluster": {"on_each_member's_sign": {"agree": 2, "disagree": 0}, "on_each_pair's_order": {"agree": 1, "disagree": 0}}, "all methods": {"on_each_member's_sign": {"agree": 2, "disagree": 0}, "on_each_pair's_order": {"agree": 1, "disagree": 0}}, "HSE06-D3(BJ) against r²SCAN+rVV10": {"on_each_member's_sign": {"agree": 2, "disagree": 0}, "on_each_pair's_order": {"agree": 1, "disagree": 0}, "mean_difference": 0.035, "mean_absolute_difference_as_percent_of_the_mean_size": 1.4, "mean_absolute_difference_in_changes_between_members_as_percent_of_their_mean_size": 10.6}, "rev-vdW-DF2 against r²SCAN+rVV10": {"on_each_member's_sign": {"agree": 2, "disagree": 0}, "on_each_pair's_order": {"agree": 1, "disagree": 0}, "mean_difference": 0.02, "mean_absolute_difference_as_percent_of_the_mean_size": 0.8, "mean_absolute_difference_in_changes_between_members_as_percent_of_their_mean_size": 8.5}, "RPBE against r²SCAN+rVV10": {"on_each_member's_sign": {"agree": 2, "disagree": 0}, "on_each_pair's_order": {"agree": 1, "disagree": 0}, "mean_difference": 0.63, "mean_absolute_difference_as_percent_of_the_mean_size": 25.7, "mean_absolute_difference_in_changes_between_members_as_percent_of_their_mean_size": 17.0}, "ωB97M-V on a cluster against r²SCAN+rVV10": {"on_each_member's_sign": {"agree": 2, "disagree": 0}, "on_each_pair's_order": {"agree": 1, "disagree": 0}, "mean_difference": 0.12, "mean_absolute_difference_as_percent_of_the_mean_size": 4.9, "mean_absolute_difference_in_changes_between_members_as_percent_of_their_mean_size": 4.3}}}, {"quantity": "the adsorption energy, in eV", "methods_and_checks": ["Plane-wave PAW DFT on slabs in VASP 6.6.1, with no zero-point terms. A learned potential proposed the structures, r²SCAN+rVV10 converged them, and any other method is a single point on those. Where 17 saddles from the same search were set against experiments, mostly for small molecules on silicon and metals, r²SCAN+rVV10's energy from the gas was off by 0.38 eV on average (70% of their mean size), and too low in 16. Against seven measured activation energies of eliminations from silanes, halodisilanes and germanes in the gas, r²SCAN+rVV10 with zero-point terms was off by 0.18 eV on average (8%), and missed our mark on the changes between like reactions (0.28 eV off, or about 100% of their mean size). On those molecules ωB97M-V (7%) and CCSD(T) (5%) met our marks. The highest step of one atom's removal didn't predict the measured activation energies of eight whole etches of Si and SiO₂, and missed our mark. Three of those, all by halogens or their atoms, had a stage for which no path to a stable product was found, and the other five were off by 0.8 eV on average (about 80%). These checks, and any counts of repeated searches, are from calculations in our DFT code, another code. The quickest 26 of 28 steps that were searched afresh in both codes had the same sort of outcome, though in one a search found only a part of the path. Their r²SCAN+rVV10 barriers and other energies differed by a mean 0.018 eV (under 2%), and by at most 0.05 eV but for two reaction energies (0.13 and 0.28 eV), whose searches probably found different products. The other 2 weren't compared. RPBE has no dispersion term, so can put a state that dispersion binds, as it does a large adsorbed molecule, far too high. The methods' agreement is therefore also counted without it. A value “on a cluster” is a hybrid's on the slab, corrected to the named method on a cluster that is cut from it, and so isn't independent of that hybrid's."], "members": [{"member": "(OH)", "note": "Its own record lists a doubt.", "r²SCAN+rVV10": -0.39, "HSE06-D3(BJ)": -0.36, "rev-vdW-DF2": -0.36, "RPBE": -0.14, "ωB97M-V on a cluster": -0.34}, {"member": "H", "note": "Its own record lists a doubt.", "r²SCAN+rVV10": -0.1, "HSE06-D3(BJ)": -0.11, "rev-vdW-DF2": -0.09, "RPBE": 0.05, "ωB97M-V on a cluster": -0.1}], "agreement": {"margin": 0.03, "all methods but RPBE and ωB97M-V on a cluster": {"on_each_member's_sign": {"agree": 2, "disagree": 0}, "on_each_pair's_order": {"agree": 1, "disagree": 0}}, "all methods": {"on_each_member's_sign": {"agree": 1, "disagree": 1}, "on_each_pair's_order": {"agree": 1, "disagree": 0}}, "HSE06-D3(BJ) against r²SCAN+rVV10": {"on_each_member's_sign": {"agree": 2, "disagree": 0}, "on_each_pair's_order": {"agree": 1, "disagree": 0}, "mean_difference": 0.01, "mean_absolute_difference_as_percent_of_the_mean_size": 8.2, "mean_absolute_difference_in_changes_between_members_as_percent_of_their_mean_size": 13.8}, "rev-vdW-DF2 against r²SCAN+rVV10": {"on_each_member's_sign": {"agree": 2, "disagree": 0}, "on_each_pair's_order": {"agree": 1, "disagree": 0}, "mean_difference": 0.02, "mean_absolute_difference_as_percent_of_the_mean_size": 8.2, "mean_absolute_difference_in_changes_between_members_as_percent_of_their_mean_size": 6.9}, "RPBE against r²SCAN+rVV10": {"on_each_member's_sign": {"agree": 1, "disagree": 1}, "on_each_pair's_order": {"agree": 1, "disagree": 0}, "mean_difference": 0.2, "mean_absolute_difference_as_percent_of_the_mean_size": 81.6, "mean_absolute_difference_in_changes_between_members_as_percent_of_their_mean_size": 34.5}, "ωB97M-V on a cluster against r²SCAN+rVV10": {"on_each_member's_sign": {"agree": 2, "disagree": 0}, "on_each_pair's_order": {"agree": 1, "disagree": 0}, "mean_difference": 0.025, "mean_absolute_difference_as_percent_of_the_mean_size": 10.2, "mean_absolute_difference_in_changes_between_members_as_percent_of_their_mean_size": 17.2}}}, {"quantity": "the reaction energy, in eV", "methods_and_checks": ["Plane-wave PAW DFT on slabs in VASP 6.6.1, with no zero-point terms. A learned potential proposed the structures, r²SCAN+rVV10 converged them, and any other method is a single point on those. Where 17 saddles from the same search were set against experiments, mostly for small molecules on silicon and metals, r²SCAN+rVV10's energy from the gas was off by 0.38 eV on average (70% of their mean size), and too low in 16. Against seven measured activation energies of eliminations from silanes, halodisilanes and germanes in the gas, r²SCAN+rVV10 with zero-point terms was off by 0.18 eV on average (8%), and missed our mark on the changes between like reactions (0.28 eV off, or about 100% of their mean size). On those molecules ωB97M-V (7%) and CCSD(T) (5%) met our marks. The highest step of one atom's removal didn't predict the measured activation energies of eight whole etches of Si and SiO₂, and missed our mark. Three of those, all by halogens or their atoms, had a stage for which no path to a stable product was found, and the other five were off by 0.8 eV on average (about 80%). These checks, and any counts of repeated searches, are from calculations in our DFT code, another code. The quickest 26 of 28 steps that were searched afresh in both codes had the same sort of outcome, though in one a search found only a part of the path. Their r²SCAN+rVV10 barriers and other energies differed by a mean 0.018 eV (under 2%), and by at most 0.05 eV but for two reaction energies (0.13 and 0.28 eV), whose searches probably found different products. The other 2 weren't compared. RPBE has no dispersion term, so can put a state that dispersion binds, as it does a large adsorbed molecule, far too high. The methods' agreement is therefore also counted without it. A value “on a cluster” is a hybrid's on the slab, corrected to the named method on a cluster that is cut from it, and so isn't independent of that hybrid's."], "members": [{"member": "(OH)", "note": "Its own record lists a doubt.", "r²SCAN+rVV10": 1.33, "HSE06-D3(BJ)": 1.43, "rev-vdW-DF2": 1.42, "RPBE": 2.03, "ωB97M-V on a cluster": 1.36}, {"member": "H", "note": "Its own record lists a doubt.", "r²SCAN+rVV10": 0.9, "HSE06-D3(BJ)": 0.96, "rev-vdW-DF2": 1.01, "RPBE": 1.55, "ωB97M-V on a cluster": 0.93}], "agreement": {"margin": 0.03, "all methods but RPBE and ωB97M-V on a cluster": {"on_each_member's_sign": {"agree": 2, "disagree": 0}, "on_each_pair's_order": {"agree": 1, "disagree": 0}}, "all methods": {"on_each_member's_sign": {"agree": 2, "disagree": 0}, "on_each_pair's_order": {"agree": 1, "disagree": 0}}, "HSE06-D3(BJ) against r²SCAN+rVV10": {"on_each_member's_sign": {"agree": 2, "disagree": 0}, "on_each_pair's_order": {"agree": 1, "disagree": 0}, "mean_difference": 0.08, "mean_absolute_difference_as_percent_of_the_mean_size": 7.2, "mean_absolute_difference_in_changes_between_members_as_percent_of_their_mean_size": 9.3}, "rev-vdW-DF2 against r²SCAN+rVV10": {"on_each_member's_sign": {"agree": 2, "disagree": 0}, "on_each_pair's_order": {"agree": 1, "disagree": 0}, "mean_difference": 0.1, "mean_absolute_difference_as_percent_of_the_mean_size": 9.0, "mean_absolute_difference_in_changes_between_members_as_percent_of_their_mean_size": 4.7}, "RPBE against r²SCAN+rVV10": {"on_each_member's_sign": {"agree": 2, "disagree": 0}, "on_each_pair's_order": {"agree": 1, "disagree": 0}, "mean_difference": 0.675, "mean_absolute_difference_as_percent_of_the_mean_size": 60.5, "mean_absolute_difference_in_changes_between_members_as_percent_of_their_mean_size": 11.6}, "ωB97M-V on a cluster against r²SCAN+rVV10": {"on_each_member's_sign": {"agree": 2, "disagree": 0}, "on_each_pair's_order": {"agree": 1, "disagree": 0}, "mean_difference": 0.03, "mean_absolute_difference_as_percent_of_the_mean_size": 2.7, "mean_absolute_difference_in_changes_between_members_as_percent_of_their_mean_size": 0.0}}}]}